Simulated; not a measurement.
{"formula": "Ca2GaTaO6", "space_group": "C2/m", "property": "orbital make-up of the electronic states", "method": {"name": "r²SCAN, with Löwdin's projections of the states", "program": "our DFT code", "known_error": "In our tests on 61 crystals, our DFT code and VASP agreed within 0.05 eV on a centre and 1 point on a share nine times in ten, but another choice of orbitals often changes a share by 10 to 60% of itself, and typically moves a centre by 0.1 eV, or by 0.3 for an early metal's d and 0.7 for a metal's p."}, "notes": ["Our DFT code projects the states on free atoms' orbitals, made orthogonal by Löwdin's method, and our own script averages over energy, so counts and shares are approximate.", "A shell's centre is the mean energy of the middle 80% of its filled states, over all its element's atoms, and its marks are the means around their 10% and 90% points. Its count includes its share of the bonds, so a formally empty shell has one too.", "What a shell has below the lowest energy that is counted, as in the 2s bands of N, O and F, is left out, so its count can be short.", "Energies are from the valence-band top, and states are counted down to −12 eV, or −17 for Ga 4s. A shell may have gaps between its marks, so its centre is a mean and needn't be a level. Weight in a distant band can pull a mark far out, and the centre too.", "The shares of the highest filled and the lowest empty state are means over any states that are degenerate with them. Those within 0.3 eV can differ, since a flatter band nearby can outweigh that state.", "The rest of the states lies in shells that aren't named, such as most elements' outer s, or in no orbital, as between the atoms. Most metals' empty p shells aren't projected on, so their neighbours' counts and shares take in part of that weight.", "The empty d shell of Ca is projected on for the shares, and not for the counts.", "The d shell of Ca is wide enough to take in part of the neighbours' states, so its weight in the filled states can be too high.", "These states are calculated without spin–orbit coupling, which would split Ta 5d.", "The remaining notes are on the crystal's structure and ground state.", "In a wide-gap oxide of Ti, V, Nb, Ta, Mo or W, the gap in r²SCAN is typically 0 to 15% below the measured edge of absorption, by our tests."], "values": {"filled_shells": {"Ga 4s": {"electrons_per_atom": 0.5, "centre_eV": -6.01, "lower_mark_eV": -6.4, "upper_mark_eV": -4.2}, "Ga 4p": {"electrons_per_atom": 0.7, "centre_eV": -3.83, "lower_mark_eV": -4.7, "upper_mark_eV": -1.7}, "Ta 5d": {"electrons_per_atom": 2.4, "centre_eV": -3.5, "lower_mark_eV": -4.9, "upper_mark_eV": -2.0}, "O 2p": {"electrons_per_atom": 5.1, "centre_eV": -1.97, "lower_mark_eV": -4.5, "upper_mark_eV": -0.4}}, "shares_within_0.3_eV_of_the_valence_band_top_percent": {"O 2p": 95, "Ca 3d": 2, "the rest": 2}, "shares_within_0.3_eV_of_the_conduction_band_bottom_percent": {"Ta 5d": 62, "O 2p": 17, "Ca 3d": 8, "Ga 4s": 6, "Ga 4p": 1, "the rest": 6}, "shares_of_the_highest_filled_state_percent": {"O 2p": 96, "Ca 3d": 3, "the rest": 1}, "shares_of_the_lowest_empty_state_percent": {"Ta 5d": 58, "Ga 4s": 20, "O 2p": 12, "Ca 3d": 4, "the rest": 7}}, "structure": {"cell": {"a": 9.424, "b": 5.478, "c": 5.473, "beta": 125.26}, "sites": [["Ca", "4i", 0.251, 0, 0.7656], ["Ga", "2a", 0, 0, 0], ["Ta", "2d", 0, 0.5, 0.5], ["O", "4i", 0.2507, 0, 0.341], ["O", "8j", 0.049, 0.2492, 0.7993]], "relaxed_in": "r²SCAN", "starting_structure": "a calculated one, made by putting other elements into a structure from the Materials Project or the Crystallography Open Database and relaxing it with the learned potential PET-OMat"}, "ground_state": {"method": "r²SCAN", "program": "our DFT code", "energy_above_hull_meV_per_atom": 15, "magnetic_order": "none"}, "notes_on_the_results": {"notes": ["The remaining notes are on the crystal's structure and ground state.", "The crystal lies 15 meV per atom above another structure of this formula, one from our own calculations in space group P2_1/c."]}, "run_times": {"this_property": ["Our DFT code, r²SCAN single point with density of states, 2 runs (10 atoms, 7×7×7 k-mesh, 14×14×14 k-mesh for the density of states): 25 to 28 s each on 16 vCPUs (AMD EPYC).", "Of these, the runs added for the analysis of the shells (methods run: r²SCAN) used 6.7 vCPU-minutes.", "Of these, the runs added for the analysis of the band edges (methods run: r²SCAN) used 7.5 vCPU-minutes.", "A calculation may also rest on runs that weren't added for it."]}}